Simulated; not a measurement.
{"series": "The Σ3 (331)/(5 5 11)[1-10] asymmetric tilt boundary in fcc crystals", "what_changes": "the crystal", "about": "These values are gathered from the members' own records, and the series may have further members that aren't given here. A pair of members is compared in the methods that have both. The methods disagree on it if two put it in opposite orders, each by more than any stated margin, and it's otherwise too close to tell if one is within that margin. Signs are counted likewise. A percentage is null where the mean size is within the margin. Agreement between methods doesn't show that they're right.", "quantities": [{"quantity": "the boundary's energy, in J/m²", "methods_and_checks": ["DFT at 0 K in the DFT code, on the lowest form that a search with potentials found, but for any that was set aside. r²SCAN relaxed it, and PBEsol and RPBE are single points, scaled to their own bulk volumes. The parted faces keep the boundary's repeat, with no larger reconstruction, and may keep part of the boundary. This sort missed its lab check, of clean boundaries in metals. The median of three of our higher-energy boundaries stood for a polycrystal. The energies were measured hot, and ours are at 0 K. Works of separation are unchecked."], "members": [{"member": "Al", "r²SCAN": 0.278, "PBEsol": 0.232, "RPBE": 0.207}, {"member": "Cu", "r²SCAN": 0.337, "PBEsol": 0.348, "RPBE": 0.272}, {"member": "Ir", "r²SCAN": 0.857, "PBEsol": 0.896, "RPBE": 0.768}, {"member": "Rh", "r²SCAN": 0.674, "PBEsol": 0.728, "RPBE": 0.596}], "agreement": {"margin": 0.02, "all methods": {"on_each_member's_sign": {"agree": 4, "disagree": 0}, "on_each_pair's_order": {"agree": 6, "disagree": 0}}, "PBEsol against r²SCAN": {"on_each_member's_sign": {"agree": 4, "disagree": 0}, "on_each_pair's_order": {"agree": 6, "disagree": 0}, "mean_difference": 0.0145, "mean_absolute_difference_as_percent_of_the_mean_size": 7.0, "mean_absolute_difference_in_changes_between_members_as_percent_of_their_mean_size": 15.8}, "RPBE against r²SCAN": {"on_each_member's_sign": {"agree": 4, "disagree": 0}, "on_each_pair's_order": {"agree": 6, "disagree": 0}, "mean_difference": -0.0758, "mean_absolute_difference_as_percent_of_the_mean_size": 14.1, "mean_absolute_difference_in_changes_between_members_as_percent_of_their_mean_size": 3.8}}}, {"quantity": "the work of separation, in J/m²", "methods_and_checks": ["DFT at 0 K in the DFT code, on the lowest form that a search with potentials found, but for any that was set aside. r²SCAN relaxed it, and PBEsol and RPBE are single points, scaled to their own bulk volumes. The parted faces keep the boundary's repeat, with no larger reconstruction, and may keep part of the boundary. This sort missed its lab check, of clean boundaries in metals. The median of three of our higher-energy boundaries stood for a polycrystal. The energies were measured hot, and ours are at 0 K. Works of separation are unchecked."], "members": [{"member": "Al", "r²SCAN": 1.93, "PBEsol": 2.05, "RPBE": 1.58}, {"member": "Cu", "r²SCAN": 3.3, "PBEsol": 3.47, "RPBE": 2.35}, {"member": "Ir", "r²SCAN": 5.19, "PBEsol": 5.54, "RPBE": 4.26}, {"member": "Rh", "r²SCAN": 4.56, "PBEsol": 4.96, "RPBE": 3.65}], "agreement": {"margin": 0.04, "all methods": {"on_each_member's_sign": {"agree": 4, "disagree": 0}, "on_each_pair's_order": {"agree": 6, "disagree": 0}}, "PBEsol against r²SCAN": {"on_each_member's_sign": {"agree": 4, "disagree": 0}, "on_each_pair's_order": {"agree": 6, "disagree": 0}, "mean_difference": 0.26, "mean_absolute_difference_as_percent_of_the_mean_size": 6.9, "mean_absolute_difference_in_changes_between_members_as_percent_of_their_mean_size": 9.2}, "RPBE against r²SCAN": {"on_each_member's_sign": {"agree": 4, "disagree": 0}, "on_each_pair's_order": {"agree": 6, "disagree": 0}, "mean_difference": -0.785, "mean_absolute_difference_as_percent_of_the_mean_size": 21.0, "mean_absolute_difference_in_changes_between_members_as_percent_of_their_mean_size": 16.5}}}, {"quantity": "the excess volume, in Å³/Å²", "methods_and_checks": ["DFT at 0 K in the DFT code, on the lowest form that a search with potentials found, but for any that was set aside. r²SCAN relaxed it, and PBEsol and RPBE are single points, scaled to their own bulk volumes. The parted faces keep the boundary's repeat, with no larger reconstruction, and may keep part of the boundary. This sort missed its lab check, of clean boundaries in metals. The median of three of our higher-energy boundaries stood for a polycrystal. The energies were measured hot, and ours are at 0 K. Works of separation are unchecked."], "members": [{"member": "Al", "r²SCAN": 0.2}, {"member": "Cu", "r²SCAN": 0.1}, {"member": "Ir", "r²SCAN": 0.17}, {"member": "Rh", "r²SCAN": 0.16}]}]}